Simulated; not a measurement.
{"material": "amorphous Si₅₂Al₄₈ oxynitride with 20% N", "family": "silicate glasses and oxynitrides", "design": {"base": "Si", "second": "Al", "second_percent": 48, "third": null, "third_percent": 0, "fourth": null, "fourth_percent": 0, "nitrogen": 20}, "nominal_atomic_percent": {"Al": 18.46, "N": 12.31, "O": 49.23, "Si": 20.0}, "method": "One cell of this glass, which learned potentials quenched from the melt and DFT then relaxed. One cell's values scatter about the glass's. Springs kept the hot anions from pairing. So fast a quench leaves more disorder than a real glass has, and the composition may really crystallise or unmix. VASP then calculated the cells in r²SCAN+rVV10 at one k-point, without spin. A cell counts as relaxed if no force is over 0.15 eV/Å. A learned potential proposes how the ions follow a strain or a field, and directions in which it slides are pinned. That can leave one cell's modulus a fifth too high. The moduli are Voigt's averages, an upper bound. Neighbours are counted within 1.32 times the cation's usual distance to its three nearest anions, and their means are over the cations. The mean bond length averages each kind of bond's median. The formation energy is from the elements' crystals and molecules, whose runs had their own cutoff and k-meshes, with no correction. The electrons' responses are plain r²SCAN's. The spectrum is of independent electrons on a finer mesh, with the empty bands raised by HSE06's shift. Tauc's line is fitted where α is 30,000 to 200,000 per cm, and no gap is given where it ends well below the cells' lowest transitions. The index is at 633 nm, from ε∞ in a finite field, with that spectrum's dispersion.", "check_against_measurements": {"summary": "Against measurements on dense films and bulk glasses of oxides and oxynitrides, this method's mean error, and its root-mean-square error in a change, were: density 1% low and 5% (45 cases); Young's modulus 18% low and 21% (29 cases); index 1% high and 3% (34 cases); dielectric constant κ 3% low and 37% (76 cases); Tauc gap 13% low and 23% (31 cases, and 1 with no value). Over amorphous materials of all sorts, they were 1% high and 2% for 50 bond lengths, and 1% high and 13% for 53 coordination numbers. No formation energy or thermal conductivity was compared.", "properties": {"density": {"bar": "met", "least_change_taken_as_resolved": "12%"}, "Young's modulus": {"bar": "missed, with an error in a change of 21% (23% among films), against a bar of 11% and 64% for predicting no change", "least_change_taken_as_resolved": "26%"}, "refractive index": {"bar": "missed, with an error in a change of 4.1% among films, against a bar of 3.5% and 19% for predicting no change", "least_change_taken_as_resolved": "7%"}, "dielectric constant κ": {"bar": "missed, with an error in a change of 37% (45% among films), against a bar of 15% and 90% for predicting no change", "least_change_taken_as_resolved": "57%"}, "Tauc gap": {"bar": "missed, with an error in a change of 23%, against a bar of 9% and 39% for predicting no change", "least_change_taken_as_resolved": "26%"}, "mean bond length": {"bar": "missed, with an error in a change of 2.7% among films, against a bar of 2% and 22% for predicting no change", "least_change_taken_as_resolved": "4%"}, "mean coordination number": {"bar": "missed, with an error in a change of 13% (15% among films), against a bar of 10% and 69% for predicting no change", "least_change_taken_as_resolved": "17%"}}}, "atoms_in_the_cell": {"Al": 18, "N": 12, "O": 47, "Si": 19}, "density_g_per_cm3": 2.697, "youngs_modulus_gpa": 118.502, "mean_coordination": 4.216, "mean_bond_length_angstrom": 1.74, "formation_energy_ev_per_atom": -2.612, "static_dielectric_constant": 6.311, "refractive_index": 1.647, "tauc_gap_ev": 5.74, "bulk_modulus_gpa": 77.82, "shear_modulus_gpa": 47.545, "electronic_dielectric_constant": 2.667, "hse06_gap_between_levels_at_gamma_ev": 4.732, "failures": [], "structure_from_the_learned_potential": {"cubic_cell_side_angstrom": 10.632, "positions_angstrom": {"Al": [[5.143, 7.48, 4.41], [9.36, 9.204, 10.294], [4.438, 6.396, 7.145], [0.977, 5.28, 0.928], [8.844, 8.927, 2.566], [0.177, 6.199, 3.892], [10.503, 8.855, 7.013], [9.465, 3.61, 0.474], [3.828, 4.163, 0.603], [10.594, 0.944, 1.639], [4.453, 0.521, 6.431], [5.579, 3.366, 8.025], [7.67, 8.3, 5.609], [5.442, 6.787, 10.162], [0.743, 7.897, 2.012], [8.663, 6.713, 0.569], [9.513, 0.196, 4.428], [2.467, 2.84, 2.279]], "N": [[2.634, 0.934, 6.134], [8.05, 9.772, 0.844], [6.613, 6.814, 5.305], [4.313, 9.825, 7.734], [2.659, 6.324, 7.65], [5.19, 6.529, 2.759], [9.014, 7.907, 6.75], [1.795, 8.918, 6.733], [3.861, 7.259, 5.605], [5.851, 8.925, 3.392], [2.066, 0.426, 8.725], [4.011, 0.159, 2.597]], "O": [[6.713, 9.516, 9.128], [9.737, 5.304, 0.879], [8.665, 7.58, 9.571], [10.027, 2.638, 1.887], [9.958, 4.662, 3.805], [7.291, 3.095, 7.857], [5.417, 4.86, 6.926], [10.058, 8.06, 0.851], [1.365, 3.062, 3.612], [5.404, 3.707, 9.762], [6.529, 9.214, 6.574], [10.266, 9.608, 8.687], [8.325, 9.489, 4.348], [1.933, 9.09, 1.708], [5.468, 0.306, 0.195], [10.615, 10.33, 5.787], [1.084, 6.653, 5.294], [5.939, 4.137, 1.631], [10.51, 0.281, 0.029], [9.653, 1.942, 4.385], [6.977, 5.826, 10.566], [4.179, 5.751, 10.611], [7.772, 7.408, 2.039], [10.553, 3.564, 9.768], [1.696, 1.084, 2.007], [2.006, 3.851, 0.842], [0.202, 7.087, 8.221], [4.324, 2.074, 7.609], [8.471, 5.491, 8.126], [7.857, 3.27, 0.084], [9.985, 10.408, 2.753], [5.753, 8.259, 0.588], [1.473, 6.249, 10.29], [5.39, 0.498, 5.032], [3.675, 4.243, 2.575], [5.682, 4.37, 4.327], [7.857, 4.434, 5.754], [1.964, 9.938, 4.1], [9.935, 3.693, 7.125], [6.205, 1.076, 2.563], [3.972, 2.336, 1.067], [1.226, 6.23, 2.387], [5.396, 7.373, 8.425], [10.145, 7.786, 3.337], [10.308, 1.496, 8.282], [1.78, 3.047, 7.932], [2.334, 8.422, 9.298]], "Si": [[1.657, 10.296, 5.624], [6.148, 7.766, 2.193], [0.178, 3.039, 8.294], [8.377, 4.116, 7.236], [6.6, 4.216, 0.154], [5.134, 4.87, 2.886], [10.392, 3.137, 3.592], [5.762, 8.987, 7.929], [9.16, 6.954, 8.104], [2.635, 1.71, 7.644], [2.727, 9.524, 8.187], [6.588, 9.759, 0.09], [2.425, 10.323, 2.583], [0.41, 0.357, 9.125], [1.723, 6.921, 8.907], [6.463, 5.192, 5.5], [2.296, 7.197, 6.177], [5.458, 10.564, 3.541], [4.926, 1.096, 1.5]]}}, "structure_relaxed_by_dft": {"cubic_cell_side_angstrom": 10.609, "positions_angstrom": {"Al": [[5.139, 7.47, 4.396], [9.35, 9.188, 10.271], [4.439, 6.376, 7.124], [0.96, 5.256, 0.939], [8.827, 8.913, 2.558], [0.162, 6.192, 3.893], [10.494, 8.817, 7.009], [9.418, 3.588, 0.481], [3.8, 4.155, 0.592], [10.567, 0.951, 1.644], [4.453, 0.525, 6.421], [5.577, 3.351, 7.999], [7.662, 8.282, 5.589], [5.423, 6.775, 10.131], [0.751, 7.88, 2.006], [8.643, 6.695, 0.571], [9.484, 0.195, 4.428], [2.456, 2.831, 2.286]], "N": [[2.628, 0.933, 6.135], [8.042, 9.752, 0.847], [6.617, 6.797, 5.271], [4.315, 9.808, 7.724], [2.664, 6.307, 7.634], [5.174, 6.522, 2.744], [8.998, 7.879, 6.73], [1.804, 8.902, 6.73], [3.862, 7.246, 5.591], [5.831, 8.921, 3.372], [2.081, 0.427, 8.731], [4.006, 0.187, 2.599]], "O": [[6.722, 9.506, 9.096], [9.702, 5.282, 0.89], [8.655, 7.556, 9.553], [9.997, 2.639, 1.896], [9.909, 4.665, 3.808], [7.287, 3.06, 7.838], [5.424, 4.849, 6.912], [10.04, 8.047, 0.854], [1.344, 3.063, 3.615], [5.377, 3.703, 9.728], [6.519, 9.198, 6.542], [10.265, 9.583, 8.675], [8.301, 9.47, 4.334], [1.944, 9.068, 1.7], [5.449, 0.305, 0.178], [10.592, 10.296, 5.773], [1.072, 6.646, 5.293], [5.907, 4.13, 1.625], [10.484, 0.288, 0.037], [9.605, 1.94, 4.394], [6.951, 5.816, 10.544], [4.153, 5.743, 10.578], [7.756, 7.391, 2.03], [10.502, 3.548, 9.75], [1.69, 1.09, 2.008], [1.987, 3.831, 0.842], [0.213, 7.079, 8.19], [4.324, 2.075, 7.593], [8.453, 5.462, 8.115], [7.814, 3.238, 0.087], [9.97, 10.39, 2.757], [5.741, 8.248, 0.567], [1.441, 6.215, 10.269], [5.392, 0.533, 5.02], [3.651, 4.227, 2.58], [5.659, 4.361, 4.318], [7.843, 4.403, 5.733], [1.977, 9.908, 4.098], [9.933, 3.688, 7.092], [6.203, 1.094, 2.54], [3.96, 2.342, 1.046], [1.217, 6.21, 2.391], [5.394, 7.358, 8.399], [10.126, 7.778, 3.332], [10.296, 1.486, 8.251], [1.786, 3.048, 7.94], [2.343, 8.39, 9.291]], "Si": [[1.656, 10.274, 5.618], [6.129, 7.758, 2.177], [0.18, 3.033, 8.277], [8.367, 4.09, 7.216], [6.57, 4.203, 0.151], [5.107, 4.864, 2.881], [10.346, 3.136, 3.599], [5.762, 8.973, 7.904], [9.146, 6.928, 8.084], [2.635, 1.71, 7.641], [2.734, 9.503, 8.189], [6.588, 9.751, 0.081], [2.426, 10.307, 2.579], [0.423, 0.36, 9.116], [1.725, 6.89, 8.894], [6.46, 5.179, 5.479], [2.298, 7.179, 6.163], [5.46, 10.564, 3.532], [4.915, 1.107, 1.482]]}}, "run_times": ["melt and quench on the learned potential PET-MAD-S 1.6 (with VASP's single points, to correct its pressure), 6 runs (96 to 99 atoms): 6,358 to 6,654 s each on 4 vCPUs (AMD EPYC).", "r²SCAN+rVV10 relaxation in VASP, 6 runs (96 to 99 atoms): 210 to 625 s each on 16 vCPUs (AMD EPYC, Intel Xeon).", "r²SCAN response to a field in VASP, 4 runs (96 to 99 atoms): 762 to 1,176 s each on 16 vCPUs (AMD EPYC).", "r²SCAN+rVV10 force constants in VASP, 4 runs (96 to 99 atoms): 325 to 838 s each on 16 vCPUs (AMD EPYC, Intel Xeon).", "r²SCAN+rVV10 elastic constants in VASP, 6 runs (96 to 99 atoms): 474 to 1,019 s each on 16 vCPUs (AMD EPYC, Intel Xeon).", "HSE06 levels in VASP, 4 runs (96 to 99 atoms): 83 to 252 s each on 16 vCPUs (AMD EPYC).", "r²SCAN optical spectrum in VASP, 4 runs (96 to 99 atoms): 350 to 772 s each on 16 vCPUs (AMD EPYC)."]}